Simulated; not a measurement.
{"reaction": "[MoO(OH)₃(H₂O)] + NO₃⁻ + H⁺ ⇌ [MoO(NO₃)(OH)₂(H₂O)₂]", "what": "Exchange of hydroxide, oxide or water for NO₃⁻, and a proton, to give Mo(V) with 1 × nitrate, at a net charge of 0", "ligand": {"name": "nitrate", "as_a_neutral_molecule": "HNO₃", "SMILES_without_its_movable_protons,_and_with_its_donors_numbered": "[O-:1][N+]([O-:2])=[O:3]"}, "about": "An equilibrium in water at 25 °C and infinite dilution, of the sort that decides what wet etches, cleans and polishes dissolve and keep in solution. A complex here has one central atom, and is given in its lowest form found, with whatever number of bound waters that has. Ions and ligands are crossed to fill series, so many of these species would really precipitate, polymerise or react further, or form too slowly to be seen, and none of that is considered.", "series": ["Exchange of hydroxide, oxide or water for NO₃⁻, and a proton, to give M(V) with 1 × nitrate, at a net charge of 0", "Exchange of hydroxide, oxide or water for L, with a charge of −1, and a proton, to give Mo(V) with 1 × L, at a net charge of 0", "Exchange of hydroxide, oxide or water for NO₃⁻, and a proton, to give Mo(V) with n × nitrate, at a net charge of 0", "Exchange of hydroxide, oxide or water for NO₃⁻, and a proton, to give Mo(V) with 1 × nitrate, at a net charge of q"], "method": {"solvent": "There are two models of the water, both inside a continuum. The fuller one gives each solute 12 explicit outer waters, beyond any that are bound to its centre. The other has no outer waters. The continuum has no hydrogen bonds, and hydrates small or highly charged ions too weakly, so without outer waters a reaction that neutralises charge is often too favourable by many powers of ten.", "structures": "The learned potential OrbMol-v2, with a cheap continuum and corrections from DFT, searched the number of bound waters, the donors, the protons' places, the shape and the conformation. The lowest forms were then relaxed in B3LYP-D4 by PySCF, in C-PCM water with SMD's radii, with def2-SVP on H to F, def2-TZVP on heavier atoms (less the main groups' f functions), and diffuse functions on N, chalcogens and halogens. They were ranked by their free energy in ωB97M-V, the main method, less 8 kJ/mol for each bound water, which is our estimate of its gain from outer waters. The lowest was given outer waters, as were any close second and any likely form with one or two more bound waters, which may last only among outer ones. The lowest of those was then taken, by that method and the potential's vibrations, or by DFT's own where those were in doubt. It's used in every method. The model with no outer waters uses the form from which that cluster was begun, which needn't be its own lowest. Except under its clusters, a species is described below as it is with no outer waters.", "outer_waters": "The learned potential searched about 250 arrangements of the outer waters on that form, and B3LYP-D4 relaxed the whole of the likeliest cluster in which the solute keeps its protons and ligands. Its vibrations are from one-sided differences of DFT's forces, less the potential's estimate of their anharmonic error. A solute X has the chemical potential of X(H₂O)₁₂, less that of (H₂O)₁₂ at a twelfth of the liquid's concentration. One minimum so stands for the liquid's many arrangements. Bound waters may come off as it relaxes, which leaves more than 12 outer ones, and those further ones are subtracted at water's own chemical potential. The solute's conformation isn't searched again among the waters, so it may keep an inner hydrogen bond that they would really open. A free ligand, or an ion with only water's ligands, usually has the mean of two or three independent searches. Any CCSD(T) value with outer waters is ωB97M-V's, plus what CCSD(T) changes in the reaction without them, in which each proton is for this counted as H₃O⁺ less H₂O. There is none if a species has another form among the waters.", "free_energies": "All methods share the terms for nuclear motion: a rigid rotor with B3LYP-D4's unscaled harmonic vibrations, from differences of its forces, with Grimme's free-rotor entropy for modes under about 100 cm⁻¹. Small imaginary wavenumbers, which waters' nearly free turns often give, count as real. The terms include the spin's multiplicity and the symmetry number, which for a complex and its clusters is that of its donors on the nearest ideal polyhedron, halved if it's chiral and its ligand isn't. A linear complex has the whole molecule's, if that is larger. Other forms, conformers and orbital degeneracy aren't counted. Solutes are at 1 mol/L, and water is the pure liquid.", "stand_ins": "So it searched again, with a closed-shell element standing in for the centre, for the outer waters of [MoO(OH)₃(H₂O)], and for the outer waters of [MoO(NO₃)(OH)₂(H₂O)₂]. DFT relaxed both results with the real element, and the second was taken if it was clearly lower or a new form.", "energies": "Final energies are single points by PySCF, in the def2-TZVPD basis with density fitting, in SMD's continuum of water at 25 °C, with SMD18's radii for Br and I and at least 2 Å for each metal. Elements past Kr have def2's scalar-relativistic core potentials, and there is no other relativity, no spin–orbit coupling and no counterpoise correction. The second continuum is C-PCM, with 1.2 times the van der Waals radii (1.32 Å for H, and at least 2.4 Å for metals) and no surface tensions. The values in a vacuum are on the same structures. There most ions with two or more negative charges don't bind their last electrons, which only the basis holds in. ωB97M-V was repeated in def2-QZVPPD, as a check of the basis. Psi4 repeated ωB97M-V as a second code, with PCMSolver's IEF-PCM on the same spheres, in the median of five tilings. It began from PySCF's orbitals in a small basis, and took from PySCF SMD's surface tensions and any core potentials' integrals. Open shells are unrestricted. Several fillings of the centre's open shell were tried where its levels lie close.", "water": "With outer waters, a water molecule's chemical potential is the step from (H₂O)₁₂ to (H₂O)₁₃, by the means of about 16 searches of each. Without them, it's that of one molecule in the continuum, at 55.34 mol/L.", "protons": "With outer waters, the proton's chemical potential is calculated, as the step from (H₂O)₁₂ to H⁺(H₂O)₁₂. Without them it isn't calculated: its hydration free energy is −1112.5 kJ/mol, which Tissandier and colleagues derived from measurements (as given by Kelly, Cramer and Truhlar, J. Phys. Chem. B 111, 408).", "properties": "Charges, spins and Wiberg's bond orders are of ωB97M-V's orbitals in SMD, in intrinsic atomic orbitals that are built on the free atoms' Hartree–Fock orbitals. The frontier levels are that calculation's too, where the lowest empty one is often a diffuse state, and the dipole is about the centre of mass.", "tests": "Of 464 species that were searched again with twice the starts, 13 came out over 14 kJ/mol lower with outer waters, which is 2.5 powers of ten in a constant, and 13 as much higher. The largest fall was 25 kJ/mol. Of 925 searches of outer waters on ions that had several, 1 ended over 25 kJ/mol above their middle one, or the lower of two. Such a stray is left out, but wouldn't be noticed in a complex with a ligand, which nearly always has only one. In 189 reactions with no outer waters, ωB97M-V/def2-QZVPPD was 2.9 kJ/mol from the main method on average (4.2% of their free energies' mean size). In 189 reactions with no outer waters, ωB97M-V by Psi4 was 0.9 kJ/mol from the main method on average (1.3% of their free energies' mean size).", "runs": "The runs below include those on rival forms, whose warnings needn't apply to the forms that are used."}, "results": [{"model": "with 12 outer waters", "equation": "[MoO(OH)₃(H₂O)] + NO₃⁻ + H⁺ ⇌ [MoO(NO₃)(OH)₂(H₂O)₂]", "known_error": "We found too few measured constants of this sort to check it. As a rough guide, this is the check of our binding constants. Against 553 binding constants that were measured, or follow from measured constants, ωB97M-V's values with 12 outer waters were 2.5 powers of ten off on average (50% of their mean size), with a mean error of +1.8.", "scatter": "Independent searches of one solute's outer waters scatter by about 6 kJ/mol, which here is a standard deviation of about 1.4 in the value.", "log₁₀ K of exchange": {"ωB97M-V": 0.5, "PBE0-D3(BJ)": -2.2, "r²SCAN-D4": -1.0}, "agreement": "The 3 methods differ in sign, and span 2.7. They share the structures and the model of the water, whose errors aren't in that spread."}, {"model": "with no outer waters", "equation": "[MoO(OH)₃(H₂O)] + NO₃⁻ + H⁺ ⇌ [MoO(NO₃)(OH)₂(H₂O)₂]", "known_error": "We found too few measured constants of this sort to check it. As a rough guide, this is the check of our binding constants. Against 553 binding constants that were measured, or follow from measured constants, ωB97M-V's values with no outer waters were 9.3 powers of ten off on average (185% of their mean size), with a mean error of +9.3.", "log₁₀ K of exchange": {"ωB97M-V": -1.8, "PBE0-D3(BJ)": -0.7, "r²SCAN-D4": 0.1, "LC-ωPBE-D3(BJ)": -0.1}, "agreement": "The 4 methods differ in sign, and span 1.9, or 106% of ωB97M-V's value. They share the structures and the model of the water, whose errors aren't in that spread.", "in_another_continuum": {"ωB97M-V in C-PCM": -1.3}, "repeats": {"ωB97M-V": -1.83, "ωB97M-V/def2-QZVPPD": -1.3, "ωB97M-V by Psi4": -1.86}}], "free_energy's_parts_kJ_per_mol": {"ωB97M-V energy in a vacuum": -1377.4, "ωB97M-V SMD solvation": 188.4, "the protons' cited hydration": 1112.5, "B3LYP-D4 nuclear motion, with spin and symmetry": 87.0, "total with no outer waters": 10.5, "ωB97M-V change to the model with outer waters": -13.3, "total with 12 outer waters": -2.9}, "species": [{"species": "[MoO(OH)₃(H₂O)]", "spin": "doublet", "spins_tried": ["doublet"], "ωB97M-V_⟨S²⟩": 0.755, "coordination_number": 5, "shape": "distorted trigonal bipyramidal", "opposite_each_other": ["H₂O and OH"], "bonds_to_the_centre": [{"donor": "O", "B3LYP-D4_lengths_Å": [1.694], "ωB97M-V_bond_orders": [1.79]}, {"donor": "OH", "B3LYP-D4_lengths_Å": [1.934, 1.94, 1.941], "ωB97M-V_bond_orders": [0.76, 0.72, 0.72]}, {"donor": "H₂O", "B3LYP-D4_lengths_Å": [2.186], "ωB97M-V_bond_orders": [0.29]}], "ωB97M-V_charges_e": {"Mo": 1.84, "OH, on average": -0.47, "O": -0.63, "H₂O": 0.2}, "ωB97M-V_spin_on_the_centre": 0.99, "most_positive_proton": {"on": "O", "ωB97M-V_charge_e": 0.447, "B3LYP-D4_bond_length_Å": 0.973}, "ωB97M-V_levels_eV": {"highest filled": -9.042, "lowest empty": 0.038}, "ωB97M-V_dipole_D": 5.9, "ωB97M-V_SMD_solvation_energy_kJ_per_mol": -112.2, "B3LYP-D4_zero_point_energy_kJ_per_mol": 178.0, "symmetry_number": 1, "searched": {"relaxations by the learned potential": 264, "constitutions ranked by DFT": 15, "forms that DFT began to relax": 6}, "other_forms": [{"form": "[MoO(OH)₃(H₂O)₂]", "spin": "doublet", "shape": "octahedral", "donors": {"O": 1, "OH": 3, "H₂O": 2}, "free_energy_above_it_with_no_outer_waters_kJ_per_mol": {"ωB97M-V": 12.3, "PBE0-D3(BJ)": 17.5, "r²SCAN-D4": 11.6, "LC-ωPBE-D3(BJ)": 15.5}}], "forms_compared_with_outer_waters": {"about": "Each is from its own search, and as DFT left it. Their free energies are by ωB97M-V and the learned potential's vibrations, and are unsure by about 10 kJ/mol. ", "forms": [{"form": "[MoO(OH)₃(H₂O)]", "spin": "doublet", "shape": "trigonal bipyramidal", "donors": {"OH": 3, "O": 1, "H₂O": 1}, "free_energy_kJ_per_mol": 0}, {"form": "[MoO(OH)₃(H₂O)₂]", "spin": "doublet", "shape": "octahedral", "donors": {"O": 1, "OH": 3, "H₂O": 2}, "free_energy_kJ_per_mol": 7}]}, "its_clusters_with_outer_waters": [{"hydrogen_bonds_given_to_the_outer_waters": 5, "hydrogen_bonds_taken_from_them": 6, "ωB97M-V_charge_on_them_e": 0.0, "B3LYP-D4_bonds_to_the_centre_Å": {"O": [1.686], "OH": [1.956, 1.964, 1.967], "H₂O": [2.107]}, "ωB97M-V_chemical_potential_less_that_with_no_outer_waters_kJ_per_mol": -11.5}, {"hydrogen_bonds_given_to_the_outer_waters": 5, "hydrogen_bonds_taken_from_them": 5, "ωB97M-V_charge_on_them_e": 0.06, "B3LYP-D4_bonds_to_the_centre_Å": {"O": [1.688], "OH": [1.952, 1.966, 1.971], "H₂O": [2.087]}, "ωB97M-V_chemical_potential_less_that_with_no_outer_waters_kJ_per_mol": -6.6}]}, {"species": "NO₃⁻", "spin": "singlet", "ωB97M-V_most_negative_donor's_charge_e": -0.6, "ωB97M-V_levels_eV": {"highest filled": -9.76, "lowest empty": 1.329}, "ωB97M-V_dipole_D": 0.0, "ωB97M-V_SMD_solvation_energy_kJ_per_mol": -255.6, "B3LYP-D4_zero_point_energy_kJ_per_mol": 36.6, "symmetry_number": 6, "searched": {"relaxations by the learned potential": 132, "constitutions ranked by DFT": 1, "forms that DFT began to relax": 1}, "its_clusters_with_outer_waters": [{"hydrogen_bonds_given_to_the_outer_waters": 0, "hydrogen_bonds_taken_from_them": 5, "ωB97M-V_charge_on_them_e": -0.22, "ωB97M-V_chemical_potential_less_that_with_no_outer_waters_kJ_per_mol": 8.0}, {"hydrogen_bonds_given_to_the_outer_waters": 0, "hydrogen_bonds_taken_from_them": 5, "ωB97M-V_charge_on_them_e": -0.22, "ωB97M-V_chemical_potential_less_that_with_no_outer_waters_kJ_per_mol": 6.3}, {"hydrogen_bonds_given_to_the_outer_waters": 0, "hydrogen_bonds_taken_from_them": 6, "ωB97M-V_charge_on_them_e": -0.24, "ωB97M-V_chemical_potential_less_that_with_no_outer_waters_kJ_per_mol": 8.5}]}, {"species": "[MoO(NO₃)(OH)₂(H₂O)₂]", "spin": "doublet", "spins_tried": ["doublet"], "ωB97M-V_⟨S²⟩": 0.756, "coordination_number": 6, "shape": "distorted octahedral", "opposite_each_other": ["H₂O and O", "H₂O and OH", "O of NO₃ and OH"], "bonds_to_the_centre": [{"donor": "O of NO₃", "B3LYP-D4_lengths_Å": [2.145], "ωB97M-V_bond_orders": [0.35]}, {"donor": "O", "B3LYP-D4_lengths_Å": [1.681], "ωB97M-V_bond_orders": [1.9]}, {"donor": "OH", "B3LYP-D4_lengths_Å": [1.915, 1.92], "ωB97M-V_bond_orders": [0.81, 0.78]}, {"donor": "H₂O", "B3LYP-D4_lengths_Å": [2.206, 2.356], "ωB97M-V_bond_orders": [0.28, 0.18]}], "ωB97M-V_charges_e": {"Mo": 1.8, "NO₃": -0.73, "OH, on average": -0.42, "H₂O, on average": 0.16, "O": -0.54}, "ωB97M-V_spin_on_the_centre": 0.99, "most_positive_proton": {"on": "O", "ωB97M-V_charge_e": 0.446, "B3LYP-D4_bond_length_Å": 0.973}, "ωB97M-V_levels_eV": {"highest filled": -9.382, "lowest empty": -0.42}, "ωB97M-V_dipole_D": 15.44, "ωB97M-V_SMD_solvation_energy_kJ_per_mol": -179.4, "B3LYP-D4_zero_point_energy_kJ_per_mol": 249.4, "symmetry_number": 0.5, "searched": {"relaxations by the learned potential": 176, "constitutions ranked by DFT": 25, "forms that DFT began to relax": 9}, "other_forms": [{"form": "[MoO(NO₃)(OH)₂(H₂O)]", "spin": "doublet", "shape": "octahedral", "donors": {"O of NO₃": 2, "OH": 2, "O": 1, "H₂O": 1}, "free_energy_above_it_with_no_outer_waters_kJ_per_mol": {"ωB97M-V": -2.6, "PBE0-D3(BJ)": -5.4, "r²SCAN-D4": -5.1, "LC-ωPBE-D3(BJ)": -3.8}}], "B3LYP-D4_harmonic_wavenumbers_cm⁻¹": "43 67 86 93 101 116 138 151 171 186 206 241 255 265 281 287 301 323 359 418 484 561 596 630 680 727 734 764 818 984 1006 1046 1321 1522 1571 1588 3722 3744 3749 3755 3795 3821", "B3LYP-D4_atoms_Å": "Mo 0.000 0.000 0.000; O -2.111 -0.240 -0.291; N -3.068 0.342 0.378; O -4.215 0.151 -0.019; O -2.789 1.027 1.357; O -0.221 1.896 -0.149; O 0.142 -2.149 -0.477; O 0.022 -0.312 1.652; O 1.838 0.073 -0.549; O -0.394 -0.042 -2.323; H 0.566 2.455 -0.262; H 0.879 -2.416 -1.054; H -0.656 -2.569 -0.842; H 2.291 0.931 -0.597; H -1.263 -0.379 -2.596; H 0.257 -0.531 -2.851", "forms_compared_with_outer_waters": {"about": "Each is from its own search, and as DFT left it. Their free energies are by ωB97M-V and the learned potential's vibrations, and are unsure by about 10 kJ/mol. ", "forms": [{"form": "[MoO(NO₃)(OH)₂(H₂O)₂]", "spin": "doublet", "shape": "octahedral", "donors": {"O of NO₃": 1, "OH": 2, "H₂O": 2, "O": 1}, "free_energy_kJ_per_mol": 0}, {"form": "[MoO(NO₃)(OH)₂(H₂O)]", "spin": "doublet", "shape": "octahedral", "donors": {"O of NO₃": 2, "OH": 2, "O": 1, "H₂O": 1}, "free_energy_kJ_per_mol": 18}]}, "its_clusters_with_outer_waters": [{"hydrogen_bonds_given_to_the_outer_waters": 4, "hydrogen_bonds_taken_from_them": 6, "ωB97M-V_charge_on_them_e": 0.08, "B3LYP-D4_bonds_to_the_centre_Å": {"O of NO₃": [2.122], "O": [1.682], "OH": [1.907, 1.983], "H₂O": [2.142, 2.357]}, "ωB97M-V_chemical_potential_less_that_with_no_outer_waters_kJ_per_mol": -7.7}], "the_first_cluster's_B3LYP-D4_atoms_Å": "Mo 0.000 0.000 0.000; O -2.092 0.247 0.259; N -2.694 1.004 1.124; O -3.903 1.186 0.949; O -2.068 1.482 2.060; O 0.215 1.894 -0.023; O -0.613 -1.938 -0.676; O 0.389 -0.485 1.563; O 1.735 -0.232 -0.930; O -0.772 0.405 -2.190; H 0.942 2.306 -0.572; H 0.054 -2.369 -1.282; H -1.521 -2.001 -1.108; H 1.974 0.485 -1.542; H -1.100 -0.368 -2.676; H -0.104 0.860 -2.799; O 1.981 3.066 -1.636; H 2.870 3.211 -1.229; H 1.522 3.931 -1.759; O 1.508 -2.685 -2.101; H 1.795 -1.785 -1.812; H 1.411 -2.626 -3.064; O 3.810 0.572 0.715; H 3.101 0.176 0.152; H 4.491 -0.112 0.804; O -4.548 0.242 -1.679; H -4.455 0.521 -0.744; H -5.498 0.103 -1.815; O 0.153 5.082 -2.116; H -0.498 4.753 -1.451; H -0.201 4.720 -2.956; O -1.691 3.835 -0.406; H -1.040 3.138 -0.156; H -2.216 3.393 -1.109; O -1.086 3.650 -4.248; H -1.427 3.946 -5.106; H -1.847 3.238 -3.779; O -2.983 -2.068 -1.827; H -2.911 -2.291 -2.768; H -3.533 -1.247 -1.797; O 0.867 1.724 -3.744; H 0.237 2.411 -4.060; H 1.413 2.189 -3.068; O 4.382 3.058 -0.339; H 5.163 3.011 -0.911; H 4.276 2.147 0.029; O -2.763 2.299 -2.499; H -2.063 1.622 -2.348; H -3.587 1.786 -2.381; O 2.331 1.246 3.002; H 2.920 1.035 2.245; H 1.519 0.757 2.785"}], "run_times": ["a search by a learned potential (OrbMol-v2, with a cheap continuum), with single points by B3LYP-D4 in C-PCM water in PySCF, 3 runs (3 to 14 atoms): 18 to 127 s each on 8 vCPUs (AMD EPYC).", "relaxation of the likeliest forms by B3LYP-D4 in C-PCM water, in PySCF, 2 runs (14 to 16 atoms): 350 to 958 s each on 8 vCPUs (AMD EPYC).", "a search by a learned potential (OrbMol-v2, with a cheap continuum), with single points and forces by B3LYP-D4 in C-PCM water in PySCF, 2 runs (14 to 16 atoms): 196 to 1,878 s each on 8 vCPUs (AMD EPYC, Intel Xeon).", "relaxation of the likeliest forms by B3LYP-D4 in C-PCM water, in PySCF, 2 runs (3 to 4 atoms): 17 to 21 s each on 4 vCPUs (AMD EPYC).", "vibrations by B3LYP-D4 in C-PCM water, in PySCF, 3 runs (3 to 11 atoms): 5 to 342 s each on 4 vCPUs (AMD EPYC, Intel Xeon).", "def2-TZVPD single points in PySCF, in four functionals in SMD water, and in ωB97M-V also in C-PCM and a vacuum, 9 runs (3 to 16 atoms): 11 to 1,065 s each on 4 vCPUs (AMD EPYC).", "vibrations by B3LYP-D4 in C-PCM water, in PySCF, 3 runs (13 to 16 atoms): 214 to 318 s each on 16 vCPUs (AMD EPYC).", "a search of outer waters by a learned potential (OrbMol-v2, with a cheap continuum), 9 runs (40 to 52 atoms): 539 to 1,144 s each on 32 vCPUs (AMD EPYC, Intel Xeon).", "relaxation with outer waters by B3LYP-D4 in C-PCM water, in PySCF, 15 runs (40 to 52 atoms): 320 to 2,175 s each on 16 vCPUs (AMD EPYC, Intel Xeon).", "a search of outer waters by a learned potential (OrbMol-v2, with a cheap continuum), with a closed-shell stand-in for the centre, 6 runs (47 to 52 atoms): 567 to 1,173 s each on 32 vCPUs (AMD EPYC, Intel Xeon).", "def2-TZVPD single points in PySCF, in three functionals in SMD water, 5 runs (47 to 50 atoms): 936 to 1,509 s each on 16 vCPUs (AMD EPYC, Intel Xeon).", "vibrations with outer waters by B3LYP-D4 in C-PCM water, in PySCF, 10 runs (40 to 52 atoms): 1,091 to 3,301 s each on 32 vCPUs (AMD EPYC, Intel Xeon).", "def2-TZVPD single points in PySCF, in three functionals in SMD water, 3 runs (40 atoms): 1,095 to 1,129 s each on 8 vCPUs (Intel Xeon).", "def2-TZVPD single points in PySCF, in three functionals in SMD water (52 atoms): 1,088 s on 32 vCPUs (AMD EPYC).", "ωB97M-V/def2-QZVPPD single point in SMD water, in PySCF, 3 runs (3 to 11 atoms): 8 to 158 s each on 4 vCPUs (AMD EPYC).", "ωB97M-V/def2-QZVPPD single point in SMD water, in PySCF (16 atoms): 294 s on 8 vCPUs (Intel Xeon)."]}